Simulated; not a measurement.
{"material": "amorphous Si₈₁Zr₁₀B₉ oxynitride with 16% N", "nominal_atomic_percent": {"B": 3.2, "N": 10.31, "O": 54.11, "Si": 28.82, "Zr": 3.56}, "how_its_cells_were_made": "The learned potential PET-MAD-S 1.6 cooled 6 melts of about 103 atoms (starting temperature 4000 to 4500 K) at 110 to 120 K/ps, with its pressure corrected to DFT's, to 45% of their starting temperature, and then to 300 K in a few ps. VASP, in r²SCAN+rVV10 without spin, then relaxed each glass's atoms and volume at 0 K. Springs kept the hot anions from pairing. So fast a quench leaves more disorder than a real glass has, and the composition may really crystallise or unmix.", "caution": "Some of these results are doubtful; see the notes after them.", "cell": "Number 1 of 6. One cell's values scatter about the glass's.", "atoms_in_the_cell": {"B": 3, "N": 11, "O": 56, "Si": 30, "Zr": 4}, "structure": {"method": "A learned potential's quench, last relaxed in r²SCAN+rVV10 by our DFT code.", "cubic_cell_side_angstrom": 11.51, "positions_angstrom": {"B": [[10.02, 3.99, 7.65], [0.18, 9.75, 4.95], [9.5, 6.02, 11.49]], "N": [[5.53, 10.22, 0.24], [6.49, 0.44, 4.8], [8.8, 4.78, 7.78], [1.97, 3.94, 7.11], [5.41, 7.12, 4.35], [2.85, 1.1, 7.3], [9.76, 3.1, 6.53], [11.33, 0.5, 2.05], [0.72, 1.68, 6.32], [0.84, 10.78, 8.34], [2.16, 4.28, 9.84]], "O": [[1.41, 5.16, 1.21], [7.43, 0.98, 11.42], [6.91, 2.65, 3.42], [2.31, 10.11, 2.24], [11.12, 4.14, 8.45], [7.95, 10.65, 6.32], [7.16, 6.34, 9.29], [3.21, 2.73, 5.12], [10.39, 1.75, 4.27], [9.47, 7.38, 8.07], [9.69, 5.92, 10.15], [0.51, 0.2, 10.93], [2.31, 0.69, 1.29], [6.38, 8.24, 2.03], [3.93, 5.62, 6.13], [2.01, 3.12, 2.91], [2.01, 9.61, 10.78], [3.37, 3.53, 0.74], [0.46, 10.42, 3.93], [6.91, 2.89, 6.71], [4.54, 5.75, 9.49], [2.14, 0.73, 3.85], [11.38, 9.07, 5.97], [7.18, 9.28, 4.24], [4.64, 9.56, 3.51], [9.56, 10.09, 8.41], [10.51, 5.98, 0.9], [0.86, 7.77, 0.84], [10.15, 0.36, 6.52], [0.48, 6.49, 3.15], [3.86, 8.56, 1.29], [2.97, 0.15, 9.87], [5.28, 4.41, 4.3], [8.11, 3.47, 0.54], [0.24, 8.17, 9.71], [1.44, 6.29, 5.62], [7.88, 4.57, 5.0], [2.36, 8.12, 3.82], [4.31, 2.27, 9.26], [8.25, 6.13, 0.49], [7.09, 5.02, 2.47], [8.1, 0.82, 8.15], [6.07, 5.0, 11.42], [10.03, 1.75, 11.39], [9.06, 11.07, 3.82], [1.13, 2.03, 8.99], [5.22, 0.07, 8.07], [2.33, 6.35, 8.1], [3.09, 5.68, 3.68], [8.89, 1.5, 2.11], [0.92, 2.66, 0.48], [6.38, 0.37, 2.16], [5.64, 7.59, 11.03], [4.47, 1.73, 3.14], [2.53, 6.98, 10.56], [4.66, 1.02, 0.19]], "Si": [[8.72, 6.13, 8.82], [8.58, 1.93, 0.59], [4.51, 5.8, 4.59], [9.01, 11.23, 7.45], [6.8, 4.2, 3.83], [9.92, 0.76, 3.08], [3.94, 0.87, 8.54], [2.91, 5.78, 9.53], [1.15, 3.67, 8.62], [1.41, 10.9, 9.88], [11.46, 1.28, 0.5], [3.32, 8.96, 2.84], [6.09, 0.29, 0.56], [5.88, 6.17, 10.29], [5.5, 8.61, 0.75], [1.37, 8.05, 10.84], [6.02, 1.31, 3.42], [1.39, 11.48, 2.62], [0.4, 6.36, 1.53], [8.18, 3.86, 6.44], [2.45, 5.54, 6.7], [3.01, 2.08, 3.66], [10.62, 1.8, 5.87], [7.67, 10.73, 4.66], [1.9, 3.67, 1.41], [1.2, 0.8, 7.71], [2.27, 2.46, 6.37], [7.35, 4.86, 0.9], [1.82, 6.59, 4.07], [5.93, 8.45, 3.62]], "Zr": [[2.99, 2.45, 10.71], [6.58, 0.95, 6.87], [10.88, 8.74, 8.02], [3.49, 10.78, 0.47]]}}, "density": {"method": "The volume that VASP's r²SCAN+rVV10 gave after the learned potential's quench.", "known_error": "It was 4% from the measured density (root mean square) in 45 oxide glasses and dense films.", "g_per_cm3": 2.49}, "thermal_conductivity": {"method": "Calculated by the harmonic theory of Allen and Feldman, in r²SCAN+rVV10 without spin, by our plane-wave PAW DFT code. That relaxed the cell's atoms again at its volume, to 0.003 eV/Å, and found its force constants by perturbation theory, at 500 eV and Γ. They were interpolated to 4×4×4 wavevectors, with the long-ranged forces of the Born charges. A mode's diffusivity sums its couplings to the others by the heat flux, and we gave that sum's delta function a Gaussian's standard deviation of 1.5 meV, which is four spacings of the lower half of the modes. The modes have Bose–Einstein statistics, and the structure is frozen at every temperature. Anharmonicity, the long free paths of sound waves, any electrons' heat and a film's interfaces are left out.", "known_error": "It usually reads low, and it failed its check on films. For about 55 bulk oxide glasses at room temperature, it gave a median 0.8 of the measured value, and 0.65 to 1.1 for eight in ten. About a quarter of those were measured as diffusivities, which we multiplied by our own heat capacities. For 19 oxide and nitride films the median was 0.8 too, but that range was 0.5 to 1.6, and it predicted the changes between one laboratory's films no better than assuming none. In–Zn and In–Ga–Zn oxides read 0.45 to 0.75, and no oxide of Hf or Zr could be checked. Other temperatures are nearly unchecked, and the cold values can be much lower still, as Si₃N₄'s was at 100 K.", "at_300_k_w_per_m_k": 0.75, "along_x_y_and_z_at_300_k_w_per_m_k": [0.759, 0.751, 0.74], "by_temperature_w_per_m_k": {"100 K": 0.359, "150 K": 0.507, "200 K": 0.613, "250 K": 0.691, "300 K": 0.75, "400 K": 0.831, "500 K": 0.883, "600 K": 0.916}}, "dielectric_response": {"method": "Perturbation theory in r²SCAN+rVV10 by our DFT code, on a shifted 2×2×2 mesh, with the ions' part from the harmonic modes at Γ. One soft mode can dominate that part in a cell.", "known_error": "These weren't themselves checked against measurements. In 356 oxide cells both constants were a median 2% above those of a method in VASP, whose static constant erred by about 25% against measured oxides. That one was 1.6 to 1.8 times too high for five of nine films with much La or Zr, and only 0.4 to 0.6 of the four highest measured constants, those of Nb₂O₅, SrTa₂O₆, LaLuO₃ and a bismuth borate.", "electronic_dielectric_constant": 2.51, "static_dielectric_constant": 5.34, "mean_born_charges_e": {"B": 2.07, "N": -2.03, "O": -1.73, "Si": 3.22, "Zr": 4.1}}, "notes_on_the_results": {"caution": ["In this cell, as last relaxed in r²SCAN+rVV10 by our DFT code, boron has only two neighbours within 2 Å at 1 of 3 sites. The learned potential's fast quench often leaves such atoms, which a real glass needn't have. In r²SCAN+rVV10, cells with them typically have a harmonic mode at 1,800 to 2,100 cm⁻¹, which cells without them lack."]}, "run_times": ["r²SCAN+rVV10 relaxation, perturbation theory with a field and Allen–Feldman sums in our DFT code (104 atoms): 499 s on 16 vCPUs (AMD EPYC)."]}